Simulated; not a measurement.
{"formula": "TlBiCr2O8", "space_group": "P-3", "property": "band gap under pressure", "method": {"name": "r²SCAN, from cells of slightly less and more volume with the shape and atoms relaxed, at 0 K", "program": "dft", "known_error": "In our tests of r²SCAN on nine mostly stiff crystals without moments, the gap's dE/d ln V was on average 1.0 eV from the measured one and its dE/dP 7 meV per GPa, though a soft crystal's error per GPa can be many times that."}, "notes": ["The slopes leave out spin–orbit coupling, which can change them.", "The remaining notes are on the crystal's structure and ground state.", "With spin–orbit coupling a gap in r²SCAN is usually too narrow, so it needn't be nearer the real one than the gap without."], "caution": "Some of these results are doubtful; see the notes after them.", "values": {"gap_slope_with_pressure_meV_per_GPa": null, "gap_slope_with_log_volume_eV": null, "least_direct_gap_slope_with_log_volume_eV": 2.16, "hydrostatic_bulk_modulus_GPa": 13.8}, "structure": {"cell": {"a": 5.436, "c": 8.003}, "sites": [["Tl", "1a", 0, 0, 0], ["Bi", "1b", 0, 0, 0.5], ["Cr", "2d", "1/3", "2/3", 0.2486], ["O", "2d", "1/3", "2/3", 0.0489], ["O", "6g", 0.0712, 0.3571, 0.3159]], "relaxed_in": "r²SCAN", "starting_structure": "a calculated one from the Alexandria database"}, "ground_state": {"method": "r²SCAN", "program": "dft", "energy_above_hull_meV_per_atom": 0, "band_gap_eV": 2.23, "band_gap_with_spin_orbit_eV": 2.11, "magnetic_order": "none"}, "notes_on_the_results": {"notes": ["With 2% less and more volume (steps of 0.02 in ln V), and the shape and atoms relaxed, the pressure changes by +0.30 and −0.25 GPa, which is a bulk modulus of 13.8 GPa. Each 1% of volume changes a by 0.49% and c by 0.02%.", "The r²SCAN gap changes by −52 meV when squeezed and by +61 meV when stretched. Those make no single slope. The squeezed side alone gives a dE/d ln V of 2.59 eV and the stretched side 3.05, and neither counts as a result.", "The least direct gap changes by −40 meV when squeezed and by +46 meV when stretched, so its dE/d ln V is 2.16 eV and its dE/dP is −155.9 meV per GPa.", "The remaining notes are on the crystal's structure and ground state.", "Without spin–orbit coupling, a wide gap in r²SCAN of an oxide of Bi is typically within about 10% of the measured edge of absorption."]}, "run_times": {"this_property": ["r²SCAN relaxation in a fixed cell, 7 runs (12 atoms, 192 k-points): from 5 s (2 steps) to 21 s (7 steps) on 16 vCPUs, summing to 91 s.", "r²SCAN single point with band energies, 3 runs (12 atoms, 48 k-points): from 17 s (bands at 37 k-points) to 19 s (bands at 48 k-points) on 4 vCPUs (Intel Xeon), summing to 53 s.", "Together these used 28 vCPU-minutes."]}}